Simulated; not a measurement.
{"formula": "Na5AlO4", "space_group": "Pbca", "property": "effective masses", "method": {"name": "r²SCAN without spin–orbit coupling or phonons, as the bare bands' conductivity masses, averaged over each edge's carriers at 300 K", "program": "The DFT code and BoltzTraP2 26.3.1", "known_error": "We have no test on bands as narrow as its holes', whose masses depend strongly on the functional, and whose real carriers often hop as small polarons, while in our tests the electrons' masses of 12 semiconductors were 8% off HSE06's."}, "notes": ["A carrier's mass is the harmonic mean over directions.", "The distance to the next band is the least at one k-point, among the states within 0.1 eV of the edge.", "Values are capped at 50 mₑ. A heavier mass is only rough, and the interpolation's noise can make it far too light.", "The remaining notes are on the crystal's structure and ground state.", "The gap in r²SCAN is typically 20 to 30% too narrow, by our tests."], "caution": "The crystal's structure or ground state is in some doubt; see the notes after the results.", "values": {"electron_mass_mₑ": 0.43, "electron_masses_by_direction_mₑ": {"along c": 0.42, "along b": 0.43, "along a": 0.43}, "electron_density_of_states_mass_mₑ": 0.42, "effective_density_of_conduction_states_at_300_K_per_cm3": 6.9e+18, "conduction_bottom_at": "Γ", "distance_to_the_next_conduction_band_eV": 0.45, "hole_mass_mₑ": 26, "hole_masses_by_direction_mₑ": {"along b": 13, "along a": 33, "along c": "over 50"}, "hole_density_of_states_mass_mₑ": 25, "effective_density_of_valence_states_at_300_K_per_cm3": 3.1e+21, "valence_top_at": "Γ", "distance_to_the_next_valence_band_eV": 0.0}, "structure": {"cell": {"a": 5.873, "b": 17.803, "c": 10.083}, "sites": [["Na", "8c", 0.0807, 0.1381, 0.199], ["Na", "8c", 0.0865, 0.5016, 0.1618], ["Na", "8c", 0.0868, 0.0645, 0.9399], ["Na", "8c", 0.1069, 0.7501, 0.0839], ["Na", "8c", 0.1091, 0.6727, 0.8277], ["Al", "8c", 0.1766, 0.1242, 0.4608], ["O", "8c", 0.1239, 0.6197, 0.0474], ["O", "8c", 0.198, 0.5484, 0.3735], ["O", "8c", 0.238, 0.6262, 0.6307], ["O", "8c", 0.2355, 0.7086, 0.3779]], "relaxed_in": "r²SCAN", "starting_structure": "a measured one from the Crystallography Open Database"}, "ground_state": {"method": "r²SCAN", "program": "dft", "energy_above_hull_meV_per_atom": 0, "magnetic_order": "none"}, "notes_on_the_results": {"notes": ["Holes, whose edge lies at Γ: 12.7 mₑ along b, 32.9 along a and 170 along c, with a harmonic mean of 26.1. Their density-of-states mass, with all bands and valleys, is 24.7 mₑ. At the edge's own wavevector, the next band lies 0.03 eV lower. Among the states within 0.1 eV of the edge, that vertical distance falls to zero.", "The interpolation failed our checks on a uniform k-mesh of 60 points, so these masses are from one of 150, with any finer points near the band edges.", "The remaining notes are on the crystal's structure and ground state.", "Learned potentials relaxed some other structures of this formula and put them higher, and DFT didn't calculate them, so one may still be lower."]}, "run_times": {"this_property": ["r²SCAN single point with band energies, 14 runs (80 atoms, 12 k-points): from 18 s (bands at 1 k-point) to 7.8 min (bands at 320 k-points) on 16 vCPUs (Intel Xeon), summing to 50 min.", "BoltzTraP2, band interpolation and Boltzmann transport, 2 runs (80 atoms, 26 bands): 12 s (287 irreducible k-points) and 25 s (671 irreducible k-points) on 4 vCPUs (AMD EPYC).", "Together these used 13 vCPU-hours."]}}